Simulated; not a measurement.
{"formula": "Sc6NiAl2", "space_group": "P-62m", "property": "magnetic moments under pressure", "method": {"name": "r²SCAN, from cells of slightly less and more volume with the shape and atoms relaxed, at 0 K", "program": "dft", "known_error": "In our tests of r²SCAN on three strongly magnetic metals, the net moment's fall with pressure was within 12% of the measured one in two of them, but three times too small in YFe₂, and in 29 crystals whose d ln m/d ln V was 1 or more, another meta-GGA found no magnetic order in half, and typically differed by a factor of two in the rest."}, "notes": ["The remaining notes are on the crystal's structure and ground state.", "r²SCAN can give a metal moments that are too large, or that the real one lacks, and can choose the wrong order."], "structure": {"cell": {"a": 7.993, "c": 3.418}, "sites": [["Sc", "3f", 0.398, 0, 0], ["Sc", "3g", 0.7549, 0, 0.5], ["Ni", "1a", 0, 0, 0], ["Al", "2d", "1/3", "2/3", 0.5]], "relaxed_in": "r²SCAN", "starting_structure": "a calculated one from the Open Quantum Materials Database"}, "values": {"log_moment_slope_with_log_volume": -0.06, "hydrostatic_bulk_modulus_GPa": 74.4}, "ground_state": {"method": "r²SCAN", "program": "dft", "energy_above_hull_meV_per_atom": 23, "magnetic_order": "ferromagnetic"}, "notes_on_the_results": {"notes": ["With 2% less and more volume (steps of 0.02 in ln V), and the shape and atoms relaxed, in the same magnetic order, the pressure changes by +1.54 and −1.43 GPa, which is a bulk modulus of 74.4 GPa. Each 1% of volume changes a by 0.30% and c by 0.40%.", "The integral of the spin density's size, which is 0.43 μB per atom, changes by +0.09% when squeezed and by −0.16% when stretched, so d ln m/d ln V is −0.06. The net moment changes by +0.007 and −0.010 μB per formula unit."]}, "run_times": {"this_property": ["r²SCAN relaxation in a fixed cell, 5 runs (9 atoms, 735 k-points, spin-polarised): from 18 s (1 step) to 2.0 min (3 steps) on 16 vCPUs, summing to 4.0 min."]}}